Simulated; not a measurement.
{"formula": "Zr3FeZn", "space_group": "Fmmm", "property": "Bader charges", "method": {"name": "r²SCAN, with Bader's analysis of the density", "program": "our DFT code", "known_error": "In our tests on over 100 crystals, our DFT code's and VASP's mean charges of an element differed by 0.01 e in the median, and by about 0.3 e at most, in perchlorates, where our DFT code's match a calculation with all the electrons."}, "notes": ["Sites are numbered by element in the order of the structure's list, and are given only where an element's atoms differ by 0.05 e or more.", "A Bader charge is not an oxidation state: in a salt it's usually smaller, and in an alloy it also counts how the atoms share the space.", "Our own script averages the atoms' charges, and gives any maximum of the density on a bond between two like atoms of a non-metal or metalloid to those atoms.", "Electrons between the atoms, as in an electride, count as an atom's unless the density has a maximum there.", "The remaining notes are on the crystal's structure and ground state.", "r²SCAN puts the magnetic metals Cr, Fe and Co too low in energy beside many of their compounds, so one that has been made can seem unstable, most of all where that element is among its competing phases.", "r²SCAN can give a metal moments that are too large, or that the real one lacks, and can choose the wrong order."], "values": {"mean_charges_e": {"Zr": 0.98, "Fe": -1.83, "Zn": -1.11}, "charges_of_unlike_sites_e": {"Zr1": 1.19, "Zr2": 0.88}, "mean_basin_volumes_Å3": {"Zr": 17.8, "Fe": 20.5, "Zn": 22.2}}, "structure": {"cell": {"a": 5.854, "b": 8.857, "c": 14.843}, "sites": [["Zr", "8i", 0, 0, 0.1969], ["Zr", "16m", 0, 0.181, 0.3909], ["Fe", "8f", 0.25, 0.25, 0.25], ["Zn", "8g", 0.1985, 0, 0]], "relaxed_in": "r²SCAN", "starting_structure": "a calculated one from the Alexandria database"}, "ground_state": {"method": "r²SCAN", "program": "our DFT code", "energy_above_hull_meV_per_atom": 132, "magnetic_order": "antiferromagnetic"}, "run_times": {"this_property": ["Our DFT code, r²SCAN single point with Bader charges (40 atoms, 192 k-points, spin-polarised): 11 min on 16 vCPUs (AMD EPYC)."]}}